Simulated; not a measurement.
{"formula": "Hf2ZrTiN", "space_group": "P4/mmm", "property": "orbital make-up of the electronic states", "method": {"name": "r²SCAN, with Löwdin's projections of the states", "program": "our DFT code", "known_error": "In our tests on 61 crystals, our DFT code and VASP agreed within 0.05 eV on a centre and 1 point on a share nine times in ten, but another choice of orbitals often changes a share by 10 to 60% of itself, and typically moves a centre by 0.1 eV, or by 0.3 for an early metal's d and 0.7 for a metal's p."}, "notes": ["Our DFT code projects the states on free atoms' orbitals, made orthogonal by Löwdin's method, and our own script averages over energy, so counts and shares are approximate.", "A shell's centre is the mean energy of the middle 80% of its filled states, over all its element's atoms, and its marks are the means around their 10% and 90% points. Its count includes its share of the bonds, so a formally empty shell has one too.", "What a shell has below the lowest energy that is counted, as in the 2s bands of N, O and F, is left out, so its count can be short.", "Energies are from the Fermi level, and states are counted down to −12 eV. A shell may have gaps between its marks, so its centre is a mean and needn't be a level. Weight in a distant band can pull a mark far out, and the centre too.", "Densities of states are of both spins, and are converged to about 5%, except beside narrow peaks and in dips. Those at the Fermi level are averaged over about 0.1 eV, so beside a steep edge they take in its tail.", "The rest of the states lies in shells that aren't named, such as most elements' outer s, or in no orbital, as between the atoms. Most metals' empty p shells aren't projected on, so their neighbours' counts and shares take in part of that weight.", "These states are calculated without spin–orbit coupling, which would split Hf 5d.", "The remaining notes are on the crystal's structure and ground state.", "r²SCAN can give a metal moments that are too large, or that the real one lacks, and can choose the wrong order."], "structure": {"cell": {"a": 4.425, "c": 4.549}, "sites": [["Hf", "2e", 0, 0.5, 0.5], ["Zr", "1a", 0, 0, 0], ["Ti", "1c", 0.5, 0.5, 0], ["N", "1b", 0, 0, 0.5]], "relaxed_in": "r²SCAN", "starting_structure": "a calculated one from the Alexandria database"}, "values": {"filled_shells": {"Hf 5d": {"electrons_per_atom": 2.9, "centre_eV": -1.85, "lower_mark_eV": -5.1, "upper_mark_eV": -0.4}, "Zr 4d": {"electrons_per_atom": 3.0, "centre_eV": -1.71, "lower_mark_eV": -5.0, "upper_mark_eV": -0.4}, "Ti 3d": {"electrons_per_atom": 2.7, "centre_eV": -0.9, "lower_mark_eV": -2.1, "upper_mark_eV": -0.2}, "N 2p": {"electrons_per_atom": 4.1, "centre_eV": -4.92, "lower_mark_eV": -6.3, "upper_mark_eV": -3.0}}, "states_at_the_fermi_level_per_eV_per_atom": 0.59, "mean_states_per_eV_per_atom_in_ranges_from_the_fermi_level": {"−1.5 to 0 eV": 1.0, "−0.3 to 0 eV": 0.86, "0 to 0.3 eV": 0.55, "0 to 1.5 eV": 0.76}, "shares_at_the_fermi_level_percent": {"Ti 3d": 36, "Hf 5d": 27, "Zr 4d": 15, "N 2p": 1, "the rest": 22}, "states_at_the_fermi_level_per_eV_per_atom_of_its_element": {"Hf 5d": 0.39, "Zr 4d": 0.43, "Ti 3d": 1.05, "N 2p": 0.026}}, "ground_state": {"method": "r²SCAN", "program": "our DFT code", "energy_above_hull_meV_per_atom": 95, "magnetic_order": "antiferromagnetic"}, "notes_on_the_results": {"notes": ["Within 1.5 eV of the Fermi level the density of states, per eV and atom and averaged over about 0.1 eV, is highest (1.25) at −0.40 eV. It stays above half of that from −1.98 to −0.03 eV, which reaches beyond those 1.5 eV. Within 1.5 eV of the Fermi level it is lowest (0.53) at +0.70 eV."]}, "run_times": {"this_property": ["Our DFT code, r²SCAN single point with density of states (10 atoms, 8×8×8 k-mesh, 15×15×15 k-mesh for the density of states, spin-polarised): 57 s on 16 vCPUs (Intel Xeon)."]}}